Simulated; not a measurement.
{"formula": "Ba12RhPt5", "space_group": "C2/m", "property": "plasma frequency and Fermi velocity", "method": {"name": "r²SCAN+rVV10", "program": "The DFT code and BoltzTraP2 26.3.1", "known_error": "In our tests on 28 metals, its plasma frequencies missed the measured ones by 13% in the median and were mostly too high, most of all in the magnets Fe and FeSn, at 1.7 and 2.6 times the measured."}, "notes": ["BoltzTraP2 interpolated the bands from 600 irreducible k-points. The sums over the Fermi surface are at 300 K, without spin–orbit coupling. The plasma frequency is Drude's, unscreened. All electrons are taken to have one mean free path λ, which isn't calculated. Correlations that make electrons heavier are left out."], "values": {"plasma_frequency_eV": 2.2, "rms_fermi_velocity_1e5_m_per_s": 4.47, "resistivity_times_mean_free_path_1e-16_ohm_m2": 46.4, "lowest_plasma_frequency_eV": 1.71, "highest_plasma_frequency_eV": 2.41, "resistivity_times_mean_free_path_along_best_axis_1e-16_ohm_m2": 39.7, "resistivity_times_mean_free_path_along_worst_axis_1e-16_ohm_m2": 70.0}, "structure": {"cell": {"a": 7.859, "b": 13.6, "c": 14.999, "beta": 100.25}, "sites": [["Ba", "4i", 0.1283, 0, 0.3872], ["Ba", "4i", 0.288, 0, 0.8885], ["Ba", "8j", 0.1282, 0.3334, 0.3861], ["Ba", "8j", 0.2012, 0.163, 0.1115], ["Rh", "2a", 0, 0, 0], ["Pt", "2d", 0, 0.5, 0.5], ["Pt", "4g", 0, 0.3333, 0], ["Pt", "4h", 0, 0.1672, 0.5]], "relaxed_in": "r²SCAN+rVV10", "starting_structure": "a calculated one from the Alexandria database"}, "ground_state": {"method": "r²SCAN+rVV10", "program": "dft", "energy_above_hull_meV_per_atom": 1, "magnetic_order": "none"}, "notes_on_the_results": {"notes": ["The plasma frequency is 2.41 eV along b, 2.41 along a and 1.71 normal to the ab plane, with a root mean square of 2.20. On their own k-mesh, these sums have 0.41 states per eV and atom at the Fermi level.", "The resistivity times λ is 39.7 × 10⁻¹⁶ Ω m² along a, 39.7 along b and 70.0 normal to the ab plane, with a harmonic mean of 46.4."]}, "run_times": {"this_property": ["r²SCAN+rVV10 single point with band energies, 7 runs (18 atoms, 60 k-points): from 27 s (bands at 32 k-points) to 2.6 min (bands at 320 k-points) on 16 vCPUs (AMD EPYC), summing to 12 min.", "BoltzTraP2, band interpolation and Boltzmann transport, 4 runs (18 atoms, 8 bands): from 2 s (32 irreducible k-points) to 4 s (600 irreducible k-points) on 4 vCPUs (AMD EPYC), summing to 10 s.", "Together these used 3.2 vCPU-hours."]}}